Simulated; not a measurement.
{"film": "amorphous Sc₂O₃", "guest": "Pt", "method": "Plane-wave PAW DFT in our DFT code, at Γ, in fixed periodic cells with one added atom of the guest. Many starts were proposed by a learned potential, and r²SCAN found every structure here, with a cutoff of 330 eV, coarse grids and a held total spin. Energies are single points at those structures, with a free spin and the program's search for lower electronic states, in r²SCAN, r²SCAN+rVV10 and PBEsol at 570 eV, and in HSE06 and DD-PBE0 at 510 eV. (The cutoffs are smooth, and the program's warnings quote their upper ends, 10% higher.) Another method may prefer another site, spin or path than r²SCAN's. DD-PBE0 is PBE0 with 1/ε∞ of exact exchange, here 0.23. A full shell with a wide gap was tested for a magnetic state only in r²SCAN. There is no spin–orbit coupling, and no thermal or zero-point term. A cell's highest filled and lowest empty Kohn–Sham levels are given where they lie at the guest, shifted for its images, which can put them outside the gap.", "cells": "The film is modelled by 6 periodic cells, with no surface, which were chosen from 11 for a low energy and a wide gap. First the learned potential PET-MAD-S 1.6 quenched them from the melt at a median rate of about 300 K/ps, with springs to keep hot anions from pairing. r²SCAN, in an earlier build of our DFT code, then aged each by keeping whichever of over 100 local disturbances lowered it, and r²SCAN+rVV10 relaxed it to zero stress. This record uses 2 of them.", "check_against_measurements": "We found no measured energy of solution or charge level to check these against. Ten ions' bonds in silica, two silicate glasses and As₂Se₃ were a mean of 3.7% from those in X-ray absorption, and mostly too long, which missed our mark of 3%. The measured ions have compensating charges nearby, which these lack, and six are in a glass of another composition.", "known_errors": "Cells scatter by a median 0.14 eV, and in 10 trials another seed's first search moved the stablest energy by a mean of 0.15 eV (each about 6% of a typical one), and at worst by 0.65 eV. In cells four times as large, 9 energies at charge +1 moved by a mean of 0.02 eV (about 1%), 16 at +2 by 0.10 eV (2%), and 10 at higher charges by 0.25 eV (5%), and at worst by 0.53 eV. About a tenth of charged sites have a potential that is centred away from the guest, and can be further off. VASP's r²SCAN, at the same structures, differed from 21 energies of solution by a mean of 0.04 eV (1.5%). A search twice as hard found a site over 0.1 eV lower for 16 of 81 charges, and ended that much higher for 3. Real films have rarer and deeper sites, and other defects, than a few small cells do, and their density may differ.", "film_alone": {"atoms_in_a_cell": {"O": 63, "Sc": 42}, "density_g_per_cm3": 3.88, "r²SCAN_permittivity_at_Γ_as_a_median_of_three_cells": {"static": 20.17, "optical": 4.29}, "gap_at_Γ_eV": {"r²SCAN": 4.35, "r²SCAN+rVV10": 4.34, "PBEsol": 3.83, "HSE06": 5.58, "DD-PBE0": 6.14}}, "definitions": "An energy of solution is that of moving one atom from its own crystal (fcc Pt, relaxed in each semilocal method on a dense mesh), or from the vacuum, to the lowest site found in a cell. Any electrons go to or from the middle of that method's gap. A real contact sets another Fermi level, and each eV higher adds the charge × 1 eV, so a negative energy needn't mean that the metal dissolves. A charge is the whole cell's, and needn't be the guest's oxidation state. Its images are corrected by Kumagai and Oba's scheme. Charges from −1 to +4 were tried. A learned potential relaxed over 100 starts in a cell, in its voids and its bonds, and at each charge r²SCAN relaxed the lowest few and some others. In cell 2 r²SCAN also started from low sites found there for Au and Ag. The guest replaces no atom, so a slow reaction with the film could end lower. A charge has values only if r²SCAN leaves no loose electron, hole or spin in the film in at least half of the cells, though the film's own bonds may take up or give a pair of electrons. A level under 0 or over the gap lies in a band. Two of the film's atoms count as bonded up to 0.33 Å over their covalent radii's sum, unless both are Si, Ge, B or P and they share two or more N, O or C neighbours. A bond is listed as broken or made only if their distance also changes by over 0.5 Å, and a metal's contacts with metals, Si or Ge aren't listed.", "stablest_charge_at_mid-gap": {"r²SCAN": "0", "r²SCAN+rVV10": "0", "PBEsol": "0", "HSE06": "0", "DD-PBE0": "0"}, "its_mean_energy_of_solution_eV": {"from_its_crystal": {"r²SCAN": 1.85, "r²SCAN+rVV10": 1.76, "PBEsol": 1.75}, "from_the_free_atom": {"r²SCAN": -3.81, "r²SCAN+rVV10": -4.35, "PBEsol": -4.67, "HSE06": -3.03, "DD-PBE0": -3.05}}, "references'_moments_μB": {"the_free_atom": 2.0}, "mean_charge_levels_over_the_valence_edge_eV": {"r²SCAN": {"+4/+2": 0.81, "+2/0": 1.91, "0/−1": 4.08}, "r²SCAN+rVV10": {"+4/+2": 0.82, "+2/0": 1.9, "0/−1": 4.04}, "PBEsol": {"+4/+2": 0.62, "+2/0": 1.71, "0/−1": 3.76}, "HSE06": {"+4/+2": 1.42, "+2/0": 2.71, "0/−1": 5.03}, "DD-PBE0": {"+4/+2": 1.7, "+2/0": 2.98, "0/−1": 5.28}}, "methods_agree_on": {"the_stablest_charge": true, "the_sign_from_its_crystal": true, "the_sign_from_the_free_atom": true}, "by_charge": {"−1": {"mean_from_its_crystal_eV": {"r²SCAN": 3.76, "r²SCAN+rVV10": 3.64, "PBEsol": 3.59}, "mean_from_the_free_atom_eV": {"r²SCAN": -1.91, "r²SCAN+rVV10": -2.47, "PBEsol": -2.82, "HSE06": -0.8, "DD-PBE0": -0.84}, "r²SCAN_lowest_sites": {"cell 1": {"from_its_crystal_eV": 3.98, "charge_correction_in_that_eV": 0.1, "film's_bonds_changed": {"broken": {"Sc–O": 5}, "made": {"Sc–O": 7}}, "neighbours_Å": "O 2.16, O 2.25, Sc 2.64, Sc 2.88", "guest's_Bader_charge_e": -0.64, "cell's_moment_μB": 1.0, "guest's_Hirshfeld_moment_μB": 0.4, "highest_filled_level": {"over_the_film's_valence_edge_eV": 2.73, "share_on_the_guest": 0.36}, "lowest_empty_level": {"over_the_film's_valence_edge_eV": 3.58, "share_on_the_guest": 0.34}, "atoms_within_3.6_Å_of_the_guest_xyz": "O -1.05 -0.94 1.64; O 2.02 0.71 -0.68; Sc -1.86 1.68 -0.82; Sc 1.02 2.39 -1.08; Sc -2.35 -1.58 0.05; Sc -0.28 -0.65 -2.79; Sc 0.13 0.23 2.89; O 1.46 -2.16 1.32; O 1.39 -1.66 -2.10; O -0.64 3.07 0.02; O 1.63 1.41 2.29; O -1.65 -1.97 -1.92; O -0.16 1.71 -2.75; O -3.15 0.15 -1.25; Sc 1.63 -2.96 -0.49; Sc -2.65 0.92 2.13; O -1.01 1.94 2.77; Sc -0.30 -2.98 1.90; O -0.37 -3.56 -0.12"}, "cell 2": {"from_its_crystal_eV": 3.53, "charge_correction_in_that_eV": 0.08, "film's_bonds_changed": {"broken": {"Sc–O": 11}, "made": {"Sc–O": 9}}, "neighbours_Å": "O 2.01, O 2.02, Sc 2.89, Sc 2.96", "guest's_Bader_charge_e": -0.47, "cell's_moment_μB": 1.0, "guest's_Hirshfeld_moment_μB": 0.12, "atoms_within_3.6_Å_of_the_guest_xyz": "O 0.22 0.03 -2.00; O -0.05 0.06 2.02; Sc -1.57 1.14 -2.01; Sc 1.47 1.47 1.96; Sc 2.34 -1.66 0.35; Sc -0.69 -1.94 -2.03; Sc -2.36 -1.64 0.71; O 2.75 0.08 1.13; O -2.97 -0.22 -0.74; O 1.01 -2.72 -1.09; O 0.24 3.05 1.36; O -2.27 2.40 -0.59; Sc 1.52 1.66 -2.52; Sc 0.18 -1.65 3.07; O 1.23 -2.75 1.78; O -1.58 -3.13 -0.47"}}}, "0": {"mean_from_its_crystal_eV": {"r²SCAN": 1.85, "r²SCAN+rVV10": 1.76, "PBEsol": 1.75}, "mean_from_the_free_atom_eV": {"r²SCAN": -3.81, "r²SCAN+rVV10": -4.35, "PBEsol": -4.67, "HSE06": -3.03, "DD-PBE0": -3.05}, "r²SCAN_lowest_sites": {"cell 1": {"from_its_crystal_eV": 2.1, "film's_bonds_changed": {"broken": {"Sc–O": 1}}, "neighbours_Å": "O 1.98, O 2.00, Sc 2.67, Sc 2.96", "guest's_Bader_charge_e": -0.17, "cell's_moment_μB": 0, "highest_filled_level": {"over_the_film's_valence_edge_eV": 1.11, "share_on_the_guest": 0.61}, "atoms_within_3.6_Å_of_the_guest_xyz": "O 0.38 0.58 1.85; O -0.17 -0.43 -1.94; Sc -1.09 1.53 -1.91; Sc -1.06 -0.69 2.52; O 2.47 -1.39 0.02; Sc 1.28 -2.03 -1.54; Sc 2.24 -0.48 1.85; O -1.56 2.50 -0.08; Sc -2.80 0.88 0.37; Sc -0.04 2.50 1.64; O 0.93 2.04 -2.07; O -0.27 -3.06 -0.53; O 2.98 1.09 0.58; O -2.92 -1.26 0.66; O -2.88 0.45 -1.60; O 0.91 -1.75 2.83"}, "cell 2": {"from_its_crystal_eV": 1.61, "film's_bonds_changed": {"broken": {"Sc–O": 11}, "made": {"Sc–O": 9}}, "neighbours_Å": "O 2.01, O 2.01, Sc 2.90, Sc 2.94", "guest's_Bader_charge_e": -0.2, "cell's_moment_μB": 0, "highest_filled_level": {"over_the_film's_valence_edge_eV": 1.06, "share_on_the_guest": 0.65}, "atoms_within_3.6_Å_of_the_guest_xyz": "O 0.06 0.06 2.00; O 0.23 0.12 -1.99; Sc 1.55 1.53 1.87; Sc -1.53 1.19 -2.12; Sc 2.39 -1.63 0.27; Sc -0.63 -1.88 -2.12; O 2.77 0.17 0.95; Sc -2.37 -1.63 0.64; O -2.87 -0.21 -0.83; O 0.34 2.88 0.93; O 1.06 -2.64 -1.16; O -2.24 2.42 -0.71; O -1.50 -3.04 -0.55; Sc 0.22 -1.67 3.01; O 1.29 -2.74 1.71; Sc 1.60 1.73 -2.68"}}}, "+1": {"mean_from_its_crystal_eV": {"r²SCAN": 2.71, "r²SCAN+rVV10": 2.61, "PBEsol": 2.64}, "mean_from_the_free_atom_eV": {"r²SCAN": -2.96, "r²SCAN+rVV10": -3.5, "PBEsol": -3.77, "HSE06": -2.32, "DD-PBE0": -2.34}, "r²SCAN_lowest_sites": {"cell 1": {"from_its_crystal_eV": 2.98, "charge_correction_in_that_eV": 0.03, "film's_bonds_changed": {"broken": {"Sc–O": 1}}, "neighbours_Å": "O 1.97, O 2.00, O 2.35, Sc 3.08", "guest's_Bader_charge_e": 0.3, "cell's_moment_μB": 1.0, "guest's_Hirshfeld_moment_μB": 0.61, "highest_filled_level": {"over_the_film's_valence_edge_eV": 0.77, "share_on_the_guest": 0.47}, "lowest_empty_level": {"over_the_film's_valence_edge_eV": 2.05, "share_on_the_guest": 0.56}, "atoms_within_3.6_Å_of_the_guest_xyz": "O 0.34 0.88 1.73; O -0.01 -0.08 -2.00; O -0.24 -2.29 -0.44; O 2.59 -1.01 0.05; Sc -0.98 1.83 -1.85; Sc 1.48 -1.71 -1.64; Sc -1.03 -0.29 2.69; Sc 2.30 -0.11 1.89; O -2.85 -0.82 0.80; Sc -2.74 1.31 0.50; O -1.35 2.79 0.02; O 1.02 2.41 -1.94; O -2.79 0.82 -1.46; O 0.96 -1.34 2.92; Sc 0.10 2.88 1.74; Sc -1.81 -2.70 0.91; O 3.01 1.50 0.68"}, "cell 2": {"from_its_crystal_eV": 2.43, "charge_correction_in_that_eV": 0.07, "film's_bonds_changed": {"broken": {"Sc–O": 13}, "made": {"Sc–O": 9}}, "neighbours_Å": "O 2.02, O 2.02, O 2.44, Sc 2.94", "guest's_Bader_charge_e": 0.26, "cell's_moment_μB": 1.0, "guest's_Hirshfeld_moment_μB": 0.59, "highest_filled_level": {"over_the_film's_valence_edge_eV": 1.02, "share_on_the_guest": 0.45}, "lowest_empty_level": {"over_the_film's_valence_edge_eV": 2.37, "share_on_the_guest": 0.54}, "atoms_within_3.6_Å_of_the_guest_xyz": "O 0.03 0.00 2.02; O 0.25 0.08 -2.00; O -2.32 -0.30 -0.70; O 2.54 0.12 0.76; Sc 1.52 1.50 1.89; Sc -1.48 1.21 -2.20; Sc -0.72 -1.91 -2.09; Sc 2.33 -1.78 0.28; O 0.30 2.84 0.95; O 0.99 -2.69 -1.14; Sc -2.46 -1.80 0.71; O -2.25 2.37 -0.75; Sc 0.18 -1.73 3.03; O 1.23 -2.81 1.71; O -1.54 -3.13 -0.53; Sc 1.62 1.65 -2.71"}}}, "+2": {"mean_from_its_crystal_eV": {"r²SCAN": 2.38, "r²SCAN+rVV10": 2.3, "PBEsol": 2.15}, "mean_from_the_free_atom_eV": {"r²SCAN": -3.29, "r²SCAN+rVV10": -3.81, "PBEsol": -4.26, "HSE06": -2.87, "DD-PBE0": -2.87}, "r²SCAN_lowest_sites": {"cell 1": {"from_its_crystal_eV": 2.53, "charge_correction_in_that_eV": 0.24, "film's_bonds_changed": {"broken": {"Sc–O": 4}, "made": {"Sc–O": 2}}, "neighbours_Å": "O 1.98, O 2.03, O 2.07, O 2.09", "guest's_Bader_charge_e": 0.73, "cell's_moment_μB": 0, "highest_filled_level": {"over_the_film's_valence_edge_eV": 0.36, "share_on_the_guest": 0.53}, "lowest_empty_level": {"over_the_film's_valence_edge_eV": 3.62, "share_on_the_guest": 0.42}, "atoms_within_3.6_Å_of_the_guest_xyz": "O 0.97 -1.60 0.65; O -0.87 1.80 -0.36; O 1.55 0.84 -1.09; O -1.74 -0.83 0.81; O 1.18 1.17 2.16; Sc -2.40 0.78 -1.22; Sc -0.32 2.36 1.55; Sc 0.93 -0.46 -2.68; O -1.03 -0.21 -2.81; Sc 2.07 -0.63 2.30; Sc -0.80 -2.45 1.89; Sc 0.65 2.85 -1.40; O 1.44 -2.29 -1.99; Sc 2.76 -2.12 -0.26; O 1.18 3.32 0.48"}, "cell 2": {"from_its_crystal_eV": 2.22, "charge_correction_in_that_eV": 0.33, "film's_bonds_changed": {"broken": {"Sc–O": 13}, "made": {"Sc–O": 12}}, "neighbours_Å": "O 1.99, O 2.03, O 2.04, O 2.08", "guest's_Bader_charge_e": 0.73, "cell's_moment_μB": 0, "highest_filled_level": {"over_the_film's_valence_edge_eV": 0.16, "share_on_the_guest": 0.51}, "lowest_empty_level": {"over_the_film's_valence_edge_eV": 3.39, "share_on_the_guest": 0.37}, "atoms_within_3.6_Å_of_the_guest_xyz": "O 0.20 0.11 -1.98; O -0.20 -0.01 2.02; O -1.89 -0.43 -0.63; O 1.99 0.19 0.56; Sc 2.06 -1.81 0.32; Sc 1.28 1.54 1.98; Sc -1.63 1.23 -2.09; Sc -0.97 -1.93 -2.02; O 0.75 -2.72 -1.09; O 0.08 2.85 1.03; Sc -2.64 -1.73 0.78; O 0.97 -2.82 1.76; O -2.61 2.22 -0.57; Sc 1.46 1.68 -2.70; Sc -0.05 -1.73 3.09"}}}, "+3": {"mean_from_its_crystal_eV": {"r²SCAN": 4.01, "r²SCAN+rVV10": 3.92, "PBEsol": 3.79}, "mean_from_the_free_atom_eV": {"r²SCAN": -1.65, "r²SCAN+rVV10": -2.19, "PBEsol": -2.63, "HSE06": -1.18, "DD-PBE0": -1.18}, "r²SCAN_lowest_sites": {"cell 1": {"from_its_crystal_eV": 4.08, "charge_correction_in_that_eV": 0.62, "film's_bonds_changed": {"broken": {"Sc–O": 4}, "made": {"Sc–O": 1}}, "neighbours_Å": "O 1.98, O 2.02, O 2.03, O 2.06, O 2.26", "guest's_Bader_charge_e": 1.03, "cell's_moment_μB": 1.0, "guest's_Hirshfeld_moment_μB": 0.5, "highest_filled_level": {"over_the_film's_valence_edge_eV": -0.16, "share_on_the_guest": 0.37}, "lowest_empty_level": {"over_the_film's_valence_edge_eV": 1.25, "share_on_the_guest": 0.47}, "atoms_within_3.6_Å_of_the_guest_xyz": "O 1.45 0.61 -1.21; O -1.13 1.57 -0.58; O 1.11 -1.66 0.36; O -1.49 -0.35 1.38; O -1.07 -0.85 -1.80; Sc -1.33 2.10 1.39; Sc -0.43 -2.25 1.70; Sc 0.64 2.64 -0.97; Sc -2.80 -1.16 -0.24; Sc 0.71 -0.14 -2.98; O -1.37 -2.76 0.02; O 1.65 1.47 2.23; Sc 0.24 -2.90 -1.21; Sc 2.89 -1.03 -0.78; O 1.55 -1.92 -2.39; Sc 0.52 0.31 3.43; Sc -2.27 1.28 -2.44; O 0.14 3.48 0.84"}, "cell 2": {"from_its_crystal_eV": 3.95, "charge_correction_in_that_eV": 0.55, "film's_bonds_changed": {"broken": {"Sc–O": 4}, "made": {"Sc–O": 6}}, "neighbours_Å": "O 1.88, O 1.93, O 1.95, O 2.09", "guest's_Bader_charge_e": 1.03, "cell's_moment_μB": 1.0, "guest's_Hirshfeld_moment_μB": 0.48, "highest_filled_level": {"over_the_film's_valence_edge_eV": -0.12, "share_on_the_guest": 0.38}, "lowest_empty_level": {"over_the_film's_valence_edge_eV": 0.66, "share_on_the_guest": 0.46}, "atoms_within_3.6_Å_of_the_guest_xyz": "O -1.14 0.67 -1.33; O 1.58 0.98 -0.53; O 1.32 -1.22 0.78; O -1.78 -0.63 0.90; Sc -0.04 -1.65 2.33; Sc 2.48 -0.75 -1.25; Sc -2.70 1.11 0.08; Sc 1.84 2.30 1.25; O 1.34 -2.50 -1.95; O -1.64 -2.54 -1.68; Sc -2.13 -0.63 -2.68; O -0.97 -3.15 1.17; Sc -2.64 -2.38 0.19; O 0.36 3.52 0.45"}}}, "+4": {"mean_from_its_crystal_eV": {"r²SCAN": 5.1, "r²SCAN+rVV10": 5.0, "PBEsol": 4.75}, "mean_from_the_free_atom_eV": {"r²SCAN": -0.56, "r²SCAN+rVV10": -1.11, "PBEsol": -1.67, "HSE06": -0.13, "DD-PBE0": -0.13}, "r²SCAN_lowest_sites": {"cell 1": {"from_its_crystal_eV": 4.7, "charge_correction_in_that_eV": 1.03, "film's_bonds_changed": {"broken": {"Sc–O": 7}, "made": {"Sc–O": 4}}, "neighbours_Å": "O 2.00, O 2.03, O 2.03, O 2.04, O 2.06, O 2.13", "guest's_Bader_charge_e": 1.48, "cell's_moment_μB": 0, "highest_filled_level": {"over_the_film's_valence_edge_eV": -0.49, "share_on_the_guest": 0.31}, "lowest_empty_level": {"over_the_film's_valence_edge_eV": 2.41, "share_on_the_guest": 0.44}, "atoms_within_3.6_Å_of_the_guest_xyz": "O 1.45 0.51 -1.27; O -0.87 -0.92 -1.58; O -1.17 1.57 -0.54; O -1.45 -0.56 1.33; O 1.12 -1.70 0.29; O 0.75 1.20 1.59; Sc 0.58 2.45 -1.35; Sc -0.43 -2.38 1.66; Sc -1.14 2.40 1.43; Sc -2.72 -1.35 -0.30; Sc 0.74 -0.30 -3.08; Sc 2.91 -1.06 -0.85; Sc 0.25 -2.95 -1.31; O -1.31 -3.02 -0.02; Sc 0.33 0.20 3.34; O 0.43 3.47 0.35; O -0.41 1.34 -3.30; O 1.59 -2.04 -2.48; Sc -2.27 1.24 -2.50"}, "cell 2": {"from_its_crystal_eV": 5.5, "charge_correction_in_that_eV": 0.95, "film's_bonds_changed": {"broken": {"Sc–O": 15}, "made": {"Sc–O": 16}}, "neighbours_Å": "O 2.00, O 2.00, O 2.05, O 2.06, O 2.06, O 2.07", "guest's_Bader_charge_e": 1.54, "cell's_moment_μB": 0, "highest_filled_level": {"over_the_film's_valence_edge_eV": -0.07, "share_on_the_guest": 0.27}, "lowest_empty_level": {"over_the_film's_valence_edge_eV": 2.39, "share_on_the_guest": 0.44}, "atoms_within_3.6_Å_of_the_guest_xyz": "O -0.86 0.45 1.74; O 1.68 0.82 0.70; O 1.00 -0.57 -1.70; O -0.50 1.65 -1.12; O -1.76 -1.00 -0.41; O 0.74 -1.57 1.14; Sc -0.70 -2.77 0.31; Sc 2.83 -0.18 -0.73; Sc -2.65 -0.44 1.33; Sc 1.20 -0.36 2.85; Sc 1.29 2.52 1.69; Sc -1.11 1.21 -3.08; O -0.85 -2.98 -1.80; Sc 1.07 -2.54 -2.28"}}}}, "doubts": ["Some of these results are doubtful; see the notes after them."], "notes_on_the_results": {"doubts": ["At charge −1 in cell 2, the program questions the state or energy in r²SCAN+rVV10, PBEsol, HSE06 and DD-PBE0 (unconfirmed_state)."]}, "run_times": ["the guest's starting places, by geometry alone, 2 runs: 5 to 6 s each on 4 vCPUs (AMD EPYC 9755).", "relaxations with a learned potential, and not DFT, 24 runs (106 atoms): 5 to 16 s each on one shared H100.", "relaxations at each charge, in r²SCAN at the searches' cutoff, in our DFT code, 2 runs (106 atoms): 178 to 193 s each on one H100.", "single points in r²SCAN, then r²SCAN+rVV10, then PBEsol, with the search for lower states, in our DFT code, 14 runs (105 to 106 atoms): 90 to 948 s each on 8 vCPUs (AMD EPYC, AMD EPYC 9755).", "single points in HSE06, then DD-PBE0, with the search for lower states, in our DFT code, 2 runs (105 atoms): 17 to 23 s each on one H200.", "relaxations of the film with the guest taken out, in r²SCAN at the searches' cutoff, in our DFT code, 6 runs (105 atoms): 130 to 724 s each on 4 vCPUs (AMD EPYC 9755).", "single points in r²SCAN, with the search for lower states, in our DFT code, 6 runs (105 atoms): 67 to 570 s each on 8 vCPUs (AMD EPYC 9755).", "single points in HSE06, then DD-PBE0, with the search for lower states, in our DFT code, 12 runs (106 atoms): 28 to 69 s each on one H100.", "relaxations at each charge, in r²SCAN at the searches' cutoff, in our DFT code, 6 runs (106 atoms): 469 to 1,256 s each on 4 vCPUs (AMD EPYC 9755).", "the free atom in r²SCAN, in our DFT code (1 atoms): 597 s on 8 vCPUs (Intel Xeon).", "the free atom in r²SCAN+rVV10, in our DFT code (1 atoms): 1,055 s on 8 vCPUs (Intel Xeon).", "the free atom in PBEsol, in our DFT code (1 atoms): 42 s on 8 vCPUs (AMD EPYC).", "the free atom in HSE06, in our DFT code (1 atoms): 280 s on 8 vCPUs (Intel Xeon).", "the free atom in DD-PBE0, in our DFT code (1 atoms): 95 s on 8 vCPUs (AMD EPYC 9755).", "the guest's own crystal, relaxed in r²SCAN, in our DFT code (1 atoms): 18 s on 8 vCPUs (Intel Xeon).", "the guest's own crystal, relaxed in r²SCAN+rVV10, in our DFT code (1 atoms): 19 s on 8 vCPUs (Intel Xeon).", "the guest's own crystal, relaxed in PBEsol, in our DFT code (1 atoms): 13 s on 8 vCPUs (Intel Xeon)."]}